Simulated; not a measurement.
{"formula": "Sc2MgRh", "space_group": "Immm", "property": "electric field gradients and quadrupole couplings", "method": {"name": "r²SCAN", "program": "dft", "known_error": "In our tests on 74 crystals, 83 quadrupole couplings of various elements lay typically 10% from the measured ones, and within 25% four times in five, though small ones can be far off."}, "notes": ["The gradients are for atoms at rest. Vzz is the tensor's principal value of largest size. A coupling is the size of eQVzz/h, for the isotope's tabulated quadrupole moment Q (Stone, IAEA, INDC(NDS)-0833, 2021)."], "caution": "Some of these results are doubtful; see the notes after them.", "values": {"sites": {"Sc": {"Vzz_1e21_V_per_m2": -1.92, "asymmetry": 0.45, "Vzz_axis": "along a", "isotope": "45Sc", "quadrupole_coupling_size_MHz": 10.2, "highest_NQR_line_MHz": 2.14}, "Mg": {"Vzz_1e21_V_per_m2": 1.14, "asymmetry": 0.58, "isotope": "25Mg", "quadrupole_coupling_size_MHz": 5.47, "highest_NQR_line_MHz": 1.55}, "Rh": {"Vzz_1e21_V_per_m2": -19.7, "asymmetry": 0.26}}}, "structure": {"cell": {"a": 3.672, "b": 5.015, "c": 8.635}, "sites": [["Sc", "4i", 0, 0, 0.2928], ["Mg", "2b", 0, 0.5, 0.5], ["Rh", "2d", 0.5, 0, 0.5]], "relaxed_in": "r²SCAN", "starting_structure": "a calculated one from the Alexandria database"}, "ground_state": {"method": "r²SCAN", "program": "dft", "energy_above_hull_meV_per_atom": 88, "magnetic_order": "none"}, "notes_on_the_results": {"notes": ["At Mg and Rh, a coarser mesh of k-points may change the gradient by up to a quarter, or by 0.04 × 10²¹ V/m² where it is small.", "The remaining notes are on the crystal's structure and ground state.", "Another structure of this formula, one from Alexandria in space group P4/mmm, lies 78 meV per atom below the crystal."]}, "run_times": {"this_property": ["r²SCAN single point with electric field gradients, 2 runs (4 atoms): 16 s (6,144 k-points) and 28 s (15,000 k-points) on 16 vCPUs (Intel Xeon)."]}}